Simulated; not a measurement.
{"formula": "Zn4B6O12S", "space_group": "I-43m", "property": "core-level binding energy in X-ray photoemission", "of": {"line": "S 2p3/2"}, "method": {"name": "HSE06 without the valence electrons' spin–orbit coupling, with a core electron taken out of one atom in a supercell of 92 atoms, and the valence electrons relaxed (ΔSCF)", "program": "dft", "known_error": "In our tests without moments, this calculation in HSE06 missed 25 measured lines of B to Ti by 0.45 eV on average, mostly on the low side."}, "notes": ["The hole leaves the supercell charged. The DFT code adds 0.66 eV for its periodic images, with the electrons' permittivity of 3.3 that it gives in r²SCAN.", "Counted from the valence band's top, an energy tells as much of that top as of the atom's charge, and a spectrum that is counted from the Fermi level would lie higher.", "The energies are the calculation's own, with no measured line to set their scale. In the supercell, the DFT code's search for a lower state of the electrons was off. Satellites, vibrations and surfaces are left out.", "The remaining notes are on the crystal's structure and ground state.", "The gap in r²SCAN is typically 20 to 30% too narrow, by our tests."], "values": {"binding_energy_from_the_valence_band_top_eV": 159.61, "counted_from": "the valence band's top"}, "structure": {"cell": {"a": 7.622}, "sites": [["Zn", "8c", 0.1711, 0.1711, 0.1711], ["B", "12d", 0.25, 0.5, 0], ["O", "24g", 0.1429, 0.1429, 0.425], ["S", "2a", 0, 0, 0]], "relaxed_in": "r²SCAN", "starting_structure": "a measured one from the Crystallography Open Database"}, "ground_state": {"method": "r²SCAN", "program": "dft", "energy_above_hull_meV_per_atom": 0, "magnetic_order": "none"}, "notes_on_the_results": {"notes": ["The same calculation in plain r²SCAN gives 162.44 eV. Part of that difference is the core's own, and alike in all of the element's crystals."]}, "run_times": {"this_property": ["HSE06 single point (23 atoms, 32 k-points): 21 s on 16 vCPUs (AMD EPYC).", "r²SCAN DFPT permittivity and Born charges with their ground state (23 atoms, 4×4×4 k-mesh): 33 s on 16 vCPUs (Intel Xeon).", "pydefect, image-charge correction: 2 s on 4 vCPUs (AMD EPYC).", "HSE06 ΔSCF core-level binding energy from a ground state and a spin-polarised core-hole run (92 atoms, 2×2×2 k-mesh): 14 min on 16 vCPUs (Intel Xeon).", "r²SCAN single point (23 atoms, 32 k-points): 7 s on 4 vCPUs (Intel Xeon).", "r²SCAN ΔSCF core-level binding energy from a ground state and a spin-polarised core-hole run (92 atoms, 2×2×2 k-mesh): 26 s on 16 vCPUs (AMD EPYC).", "Together these used 4.0 vCPU-hours."]}}